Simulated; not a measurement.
{"formula": "Rh7Ir5", "space_group": "Cmmm", "property": "plasma frequency and Fermi velocity", "method": {"name": "r²SCAN", "program": "The DFT code and BoltzTraP2 26.3.1", "known_error": "In our tests on 28 metals, its plasma frequencies missed the measured ones by 13% in the median and were mostly too high, most of all in the magnets Fe and FeSn, at 1.7 and 2.6 times the measured."}, "notes": ["BoltzTraP2 interpolated the bands from 10217 irreducible k-points. The sums over the Fermi surface are at 300 K, without spin–orbit coupling. The plasma frequency is Drude's, unscreened. All electrons are taken to have one mean free path λ, which isn't calculated. Correlations that make electrons heavier are left out."], "structure": {"cell": {"a": 5.397, "b": 16.198, "c": 3.819}, "sites": [["Rh", "2a", 0, 0, 0], ["Rh", "4i", 0, 0.1679, 0], ["Rh", "8q", 0.2485, 0.4171, 0.5], ["Ir", "2b", 0.5, 0, 0], ["Ir", "4f", 0.25, 0.25, 0.5], ["Ir", "4i", 0, 0.3341, 0]], "relaxed_in": "r²SCAN", "starting_structure": "a calculated one from the Alexandria database"}, "values": {"plasma_frequency_eV": 8.02, "rms_fermi_velocity_1e5_m_per_s": 5.57, "resistivity_times_mean_free_path_1e-16_ohm_m2": 4.52, "lowest_plasma_frequency_eV": 7.8, "highest_plasma_frequency_eV": 8.2, "resistivity_times_mean_free_path_along_best_axis_1e-16_ohm_m2": 4.35, "resistivity_times_mean_free_path_along_worst_axis_1e-16_ohm_m2": 4.73}, "ground_state": {"method": "r²SCAN", "program": "dft", "energy_above_hull_meV_per_atom": 4, "magnetic_order": "none"}, "notes_on_the_results": {"notes": ["The plasma frequency is 8.20 eV along a, 8.06 along b and 7.80 along c, with a root mean square of 8.02. On their own k-mesh, these sums have 1.10 states per eV and atom at the Fermi level.", "The resistivity times λ is 4.35 × 10⁻¹⁶ Ω m² along a, 4.51 along b and 4.73 along c, with a harmonic mean of 4.52."]}, "run_times": {"this_property": ["r²SCAN single point with band energies, 29 runs (12 atoms, 270 k-points): from 9 s (bands at 204 k-points) to 44 s (bands at 734 k-points) on 16 vCPUs, summing to 9.8 min.", "BoltzTraP2, band interpolation and Boltzmann transport, 4 runs (12 atoms): from 9 s (15 bands, 204 irreducible k-points) to 26 s (16 bands, 1,398 irreducible k-points) on 4 vCPUs (AMD EPYC), summing to 57 s.", "BoltzTraP2, band interpolation and Boltzmann transport, 2 runs (12 atoms, 16 bands): 52 s (3,666 irreducible k-points) and 6.2 min (10,217 irreducible k-points) on 32 vCPUs (Intel Xeon).", "Together these used 6.5 vCPU-hours."]}}